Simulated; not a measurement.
{"formula": "La2Ag3Au", "space_group": "Pmm2", "property": "electric field gradients and quadrupole couplings", "method": {"name": "r²SCAN", "program": "dft", "known_error": "These runs use's own PAW data, which differ from the ground state's."}, "notes": ["The gradients are for atoms at rest. Vzz is the tensor's principal value of largest size. A coupling is the size of eQVzz/h, for the isotope's tabulated quadrupole moment Q (Stone, IAEA, INDC(NDS)-0833, 2021). A site's number counts its element's sites in the structure's order.", "Spin–orbit coupling is left out, which can move the gradients at and beside Au. In our tests it moved some heavy elements' by next to nothing, and Bi's in Bi₂Se₃ by over half."], "caution": "Some of these results are doubtful; see the notes after them.", "values": {"sites": {"La1": {"Vzz_1e21_V_per_m2": 4.9, "asymmetry": 0.51, "isotope": "139La", "quadrupole_coupling_size_MHz": 24.4, "highest_NQR_line_MHz": 5.09}, "La2": {"Vzz_1e21_V_per_m2": 5.03, "asymmetry": 0.33, "isotope": "139La", "quadrupole_coupling_size_MHz": 25.0, "highest_NQR_line_MHz": 5.31}, "Ag1": {"Vzz_1e21_V_per_m2": 12.9, "asymmetry": 0.18}, "Ag2": {"Vzz_1e21_V_per_m2": 10.7, "asymmetry": 0.06}, "Ag3": {"Vzz_1e21_V_per_m2": 11.2, "asymmetry": 0.26}, "Au": {"Vzz_1e21_V_per_m2": 30.8, "asymmetry": 0.06, "Vzz_axis": "along a", "isotope": "197Au", "quadrupole_coupling_size_MHz": 407, "highest_NQR_line_MHz": 204}}}, "structure": {"cell": {"a": 3.735, "b": 4.773, "c": 8.288}, "sites": [["La", "1a", 0, 0, 0], ["La", "1b", 0, 0.5, 0.4792], ["Ag", "1c", 0.5, 0, 0.327], ["Ag", "1c", 0.5, 0, 0.6578], ["Ag", "1d", 0.5, 0.5, 0.8198], ["Au", "1d", 0.5, 0.5, 0.1547]], "relaxed_in": "r²SCAN", "starting_structure": "a calculated one from the Alexandria database"}, "ground_state": {"method": "r²SCAN", "program": "dft", "energy_above_hull_meV_per_atom": 26, "magnetic_order": "none"}, "notes_on_the_results": {"notes": ["By Löwdin's projections in the DFT code, Au's d orbitals hold 9.64 electrons, and dxy + dx²−y² − (dxz + dyz)/2 − dz² is −0.02, with z along the axis of Vzz. These counts move charge from anions to cations, so they compare only between sites with like neighbours, and to about 0.03 electron. A positive imbalance makes Vzz more positive, but uneven p orbitals, which aren't counted, often outweigh it.", "The gradient at Au is less sure than the known error says. Those of linear gold(I) were 11 to 38% too small, and those of square-planar gold(III) up to 1.9 mm/s off, most of all where the measured one is near zero.", "At La1, La2, Ag1, Ag2 and Ag3, a coarser mesh of k-points may change the gradient by up to a quarter, or by 0.04 × 10²¹ V/m² where it is small."]}, "run_times": {"this_property": ["r²SCAN single point with electric field gradients (6 atoms, 2,520 k-points): 4.9 min on 4 vCPUs (Intel Xeon).", "r²SCAN single point with electric field gradients on a coarser k-mesh as a check (6 atoms, 1,296 k-points): 70 s on 4 vCPUs (Intel Xeon).", "r²SCAN single point (6 atoms, 630 k-points): 52 s on 4 vCPUs (AMD EPYC).", "Together these used 28 vCPU-minutes."]}}